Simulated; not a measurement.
{"formula": "PrRh2P2", "space_group": "P4/nmm", "property": "surface energy and work function", "of": {"face": "(1 0 0)", "termination": "PrRh2P2, with PrRh2P2 at 2.09 Å beneath it as cut"}, "method": {"name": "r²SCAN on a slab", "program": "our DFT code", "known_error": "In our r²SCAN tests, work functions were 0.2 eV too low on average and up to 0.7 (37 faces of 16 crystals), and five elements' mean surface energies within 21% of measurement; compounds' are untested."}, "notes": ["The surface stress is rough: in our test on one face of a metal, it went from 0.8 to 1.9 N/m with the mesh and the thickness.", "The cut breaks 15.0 Pr–P (3.12 to 3.17 Å), 15.0 Pr–Rh (3.21 to 3.23 Å), 10.0 Rh–P (2.34 to 2.47 Å) and 5.0 Rh–Rh (2.95 Å) bonds per nm², for the two new faces together.", "The slab is bare and stoichiometric. A learned potential (PET-OMat) chose its cut and starting positions, from which r²SCAN relaxed it. A reconstruction may have been missed, and no other thickness was tried.", "The remaining notes are on the crystal's structure and ground state.", "Pr is calculated as trivalent, with its 4f electrons held in the core, so their moment and levels are left out. Its PAW file is pslibrary's, regenerated with an added f projector that was set by agreement with VASP."], "caution": "The crystal's structure or ground state is in some doubt; see the notes after the results.", "structure": {"origin_choice": 2, "cell": {"a": 4.173, "c": 9.573}, "sites": [["Pr", "2c", 0.25, 0.25, 0.258], ["Rh", "2a", 0.75, 0.25, 0], ["Rh", "2c", 0.25, 0.25, 0.6102], ["P", "2b", 0.75, 0.25, 0.5], ["P", "2c", 0.25, 0.25, 0.8626]], "relaxed_in": "r²SCAN", "starting_structure": "a calculated one from the Materials Project", "slab": {"atoms": 30, "thickness_A": 12.5, "surface_cell": {"a": 4.17, "b": 9.57, "gamma": 90.0}}}, "values": {"surface_energy_J_per_m2": 1.1, "work_function_eV": 3.97, "tensile_surface_stress_averaged_over_directions_N_per_m": 2.4, "outer_atoms_move_out_from_slab_middle_A": {"Pr": -0.02, "Rh": {"least": -0.43, "greatest": 0.13}, "P": {"least": -0.1, "greatest": 0.31}}}, "ground_state": {"method": "r²SCAN", "program": "our DFT code", "energy_above_hull_meV_per_atom": 8, "magnetic_order_without_4f_moments": "none"}, "notes_on_the_results": {"notes": ["The remaining notes are on the crystal's structure and ground state.", "Learned potentials relaxed some other structures of this formula and put them higher, and DFT didn't calculate them, so one may still be lower."]}, "run_times": {"this_property": ["The learned potential PET-OMat, first guess at the structure, which DFT may not use (10 atoms): 7 s on 4 vCPUs (AMD EPYC).", "The learned potential PET-OMat, screening and relaxations of candidate slabs, 3 runs (at most 112 atoms): from 36 s (1 face) to 4.0 min (13 faces) on 16 vCPUs (AMD EPYC), summing to 5.4 min.", "Our DFT code, r²SCAN relaxation in a fixed cell, 5 runs (cell with vacuum): from 19 s (20 atoms, 81 k-points, 5 steps) to 56 s (30 atoms, 36 k-points, 5 steps) on 16 vCPUs (AMD EPYC), summing to 3.5 min.", "Our DFT code, r²SCAN single point, 9 runs: from 8 s (10 atoms, 1,183 k-points) to 53 s (30 atoms, 78 k-points, cell with vacuum) on 16 vCPUs (AMD EPYC), summing to 4.5 min.", "Together these used 3.6 vCPU-hours.", "These runs were for 5 cuts of its faces together."]}}